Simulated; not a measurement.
{"formula": "ThB2O5", "space_group": "C2/c", "property": "lattice thermal conductivity", "of": {"temperature_K": 300}, "method": {"name": "the phonons' Boltzmann equation with three-phonon, four-phonon and isotope scattering, and wave-like tunnelling between branches, on forces from r²SCAN", "program": "The DFT code, and phono3py 4.13, with our own scripts for the force constants, the four-phonon rates and the isotopes' scattering", "known_error": "In our test of r²SCAN near 300 K on 44 crystals that are bonded in three dimensions, it lay typically 13% above single crystals' measured values and 50% above polycrystals', and one in ten was off by a factor of 2. Our first tests had four-phonon rates from the quartic constants alone. With this record's method, on r²SCAN's or r²SCAN+rVV10's forces from the DFT code, 68 crystals' conductivities near 300 K lay a median of 12% above their measured values, and missed them by a factor of 1.3 on average. Most of those have no molecular ion."}, "notes": ["The crystal is taken as perfectly ordered, and any mixing of its elements on one kind of site, as in a solid solution, would usually lower the conductivity, and greatly if their masses differ widely.", "The conductivity is a mean over directions, for the perfect lattice as it is at 0 K, whether or not that survives to this temperature.", "The force constants were fitted to the forces in 70 randomly displaced supercells, with Born charges found by perturbation theory with r²SCAN.", "The strongest bonds set the cubic forces' share, which says little of a loosely held atom.", "The carriers' medians are weighted by the heat that each mode carries, and that of the free path needn't be the product of the other two. These medians follow whichever modes still carry the heat, so more scattering can raise them.", "Branches are counted from the lowest at each wavevector.", "The phonons' mesh has 210 wavevectors, and a listed mode's share of the heat is that of all its equivalent wavevectors together. The modes nearest Γ also stand for the longer waves that the mesh misses, so their shares, and those of the lowest frequencies, depend on the mesh.", "Tunnelling between branches is in the conductivity, and is left out of the shares of the heat and of the medians.", "Wavevectors q are in the reciprocal axes of the conventional cell.", "The vibrations are calculated without spin–orbit coupling, which can shift them with such heavy atoms.", "The remaining notes are on the crystal's structure and ground state.", "The gap in r²SCAN is typically 20 to 30% too narrow, by our tests."], "caution": "Some of these results are doubtful; see the notes after them.", "values": {"conductivity_W_per_m_K": 2.8, "conductivity_by_axis_W_per_m_K": {"a": 3.4, "b": 2.5, "c": 2.3}, "principal_conductivities_W_per_m_K": [2.3, 2.5, 3.5], "isotopically_pure_conductivity_W_per_m_K": 2.8, "conductivity_in_100_nm_grains_W_per_m_K": 2.3, "conductivity_by_axis_within_one_100_nm_grain_W_per_m_K": {"a": 2.8, "b": 2.1, "c": 1.9}, "frequency_below_which_heat_is_carried_in_100_nm_grains_cm-1": {"50%": 53, "90%": 241}, "percent_of_heat_by_the_lowest_three_branches_in_100_nm_grains": 69, "lattice_thermal_diffusivity_mm2_per_s": 1.3, "isochoric_heat_capacity_MJ_per_m3_K": 2.05, "heat_carriers": {"median_free_path_nm": 18, "median_speed_km_per_s": 3.5, "median_lifetime_ps": 5.2, "percent_of_heat_capacity_that_carries_half_the_heat": 1.1}, "frequency_below_which_heat_is_carried_cm-1": {"50%": 48, "90%": 166}, "percent_of_heat_by_frequency_cm-1": {"0 to 50": 51, "50 to 100": 35, "100 to 150": 4, "150 to 200": 2, "200 to 250": 1, "250 to 300": 1, "300 to 350": 2, "over 350": 5}, "percent_of_heat_by_branch": {"1": 33, "2": 26, "3": 15, "4": 7, "5": 3, "6": 1, "7 to 96": 16}, "modes_that_carry_the_most_heat": [{"branch": 1, "at": "q = (0, 1/7, 1/5)", "equivalent_wavevectors": 4, "frequency_cm-1": 27, "speed_km_per_s": 5.0, "lifetime_ps": 17, "percent_of_heat": 4.8}, {"branch": 2, "at": "q = (0, 1/7, 1/5)", "equivalent_wavevectors": 4, "frequency_cm-1": 31, "speed_km_per_s": 5.1, "lifetime_ps": 14, "percent_of_heat": 4.1}, {"branch": 1, "at": "q = (1/3, 1/7, −1/5)", "equivalent_wavevectors": 4, "frequency_cm-1": 27, "speed_km_per_s": 4.0, "lifetime_ps": 11, "percent_of_heat": 2.5}, {"branch": 3, "at": "q = (0, 1/7, 1/5)", "equivalent_wavevectors": 4, "frequency_cm-1": 43, "speed_km_per_s": 5.4, "lifetime_ps": 6.5, "percent_of_heat": 2.2}, {"branch": 2, "at": "q = (1/3, 1/7, −1/5)", "equivalent_wavevectors": 4, "frequency_cm-1": 45, "speed_km_per_s": 4.5, "lifetime_ps": 6.6, "percent_of_heat": 1.8}, {"branch": 2, "at": "q = (1/3, 0, −1/5)", "equivalent_wavevectors": 2, "frequency_cm-1": 26, "speed_km_per_s": 4.0, "lifetime_ps": 13, "percent_of_heat": 1.7}, {"branch": 1, "at": "q = (0, 2/7, 1/5)", "equivalent_wavevectors": 4, "frequency_cm-1": 35, "speed_km_per_s": 4.3, "lifetime_ps": 8.9, "percent_of_heat": 1.7}, {"branch": 3, "at": "q = (0, 0, 1/5)", "equivalent_wavevectors": 2, "frequency_cm-1": 28, "speed_km_per_s": 4.0, "lifetime_ps": 17, "percent_of_heat": 1.6}], "heat_capacity_weighted_anharmonic_linewidth_percent_of_frequency": 3.3, "cubic_forces_at_classical_thermal_displacements_percent_of_harmonic": 13, "four_phonon_percent_of_heat_carrying_phonons_scattering": 9, "tunnelling_percent_of_conductivity": 16}, "structure": {"cell": {"a": 11.586, "b": 6.956, "c": 10.301, "beta": 101.52}, "sites": [["Th", "8f", 0.1818, 0.2009, 0.3066], ["B", "8f", 0.0254, 0.2542, 0.5], ["B", "8f", 0.1341, 0.3031, 0.8581], ["O", "8f", 0.024, 0.1949, 0.1253], ["O", "8f", 0.0361, 0.325, 0.9108], ["O", "8f", 0.1459, 0.2529, 0.5309], ["O", "8f", 0.1827, 0.4615, 0.8108], ["O", "8f", 0.1858, 0.1316, 0.8405]], "relaxed_in": "r²SCAN", "starting_structure": "a calculated one from the Materials Project"}, "ground_state": {"method": "r²SCAN", "program": "dft", "energy_above_hull_meV_per_atom": 8, "magnetic_order": "none"}, "notes_on_the_results": {"notes": ["The isotopes' scattering is by Tamura's formula, with each atom's density of modes from our own sum over 10,416 wavevectors, in place of phono3py's widths.", "The four-phonon rates are our own sum of the golden rule. Beside the quartic constants, their amplitude has the cubic ones in second order, which cancel much of the quartic term where stiff bonds swing.", "Resonances, which the three-phonon rates already count, are subtracted from the four-phonon ones, and a rate that then falls below zero is set to zero.", "The direction of the lowest principal value lies 3° from c.", "The mean conductivity may not be converged, since in the relaxation-time approximation it changes by 19% between a coarser mesh of phonons and this one.", "The conductivity along a may not be converged, since the mesh of phonons has no more wavevectors along a than the coarser one that checks it.", "The value along b is rough, since in the relaxation-time approximation it changes by 28% between a coarser mesh of phonons and this one.", "The conductivity would be 8% higher without four-phonon scattering, and unchanged in the relaxation-time approximation.", "Our own correction for the longest sound waves, which phono3py's mesh samples poorly, gives 10% of the conductivity.", "The grains' walls are taken to scatter every phonon. The conductivity in grains includes 0.43 W/(m K) of tunnelling, which was calculated again with the walls' scattering added to the modes' widths. The values by axis within one grain include tunnelling.", "Tunnelling isn't calculated again for the mean values without four-phonon scattering and with one isotope of each element, but is held at 0.43 W/(m K).", "By the fitted force constants, the lowest optical mode at Γ is 45 cm⁻¹, moving the atoms mostly along b, with 80% of its kinetic energy on Th and 17% on O; and the lowest mode of the waves that double the cell, at q = (0, 0, 1/2), is 23 cm⁻¹, moving the atoms mostly along b, with 73% of its kinetic energy on Th and 22% on O. Under 40 cm⁻¹ the fit can be off by tens of cm⁻¹, and can hide a weak instability. A mode can be low because its atoms are heavy, so these shares needn't show which atom is held most loosely.", "A separate calculation of its harmonic spectrum, by frozen waves, found no imaginary mode at its own wavevectors."]}, "run_times": {"this_property": ["Drawing of randomly displaced supercells: 4 s on 4 vCPUs (AMD EPYC).", "r²SCAN single point, 8 runs: from 8 s (128 atoms, 2 k-points) to 35 s (160 atoms, 4 k-points) on 16 vCPUs (AMD EPYC), summing to 2.7 min.", "r²SCAN single point, 7 runs (160 atoms, 4 k-points): 3 to 4 s each on one H100 GPU, summing to 24 s.", "r²SCAN single point, 59 runs: from 22 s (96 atoms, 4 k-points) to 2.5 min (160 atoms, 4 k-points) on 4 vCPUs, summing to 51 min.", "r²SCAN DFPT permittivity and Born charges with their ground state (32 atoms, 30 k-points, further k-points of its own for the field's response): 38 s on 4 vCPUs (Intel Xeon 6975P-C).", "phono3py and our own script, phonon Boltzmann transport with three-phonon scattering and randomly sampled four-phonon processes, after a fit of force constants to given forces (32 atoms, 210 three-phonon q-points): 21 min on 16 vCPUs (AMD EPYC).", "Together these used 9.9 vCPU-hours and 24 s of an H100."]}}